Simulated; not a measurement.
{"formula": "KF", "space_group": "Fm-3m", "property": "the optical frequencies, with the atoms that move in each", "method": {"name": "lattice dynamics at Γ, starting from the crystal as relaxed in vdW-DF2", "program": "VASP 6.6.1", "run_in": "vdW-DF2", "as_run": ["VASP calculated the vibrations at Γ from displacements in vdW-DF2, for the relaxed crystal."], "in_general": "The harmonic frequencies at the zone centre of the primitive cell are calculated in the ground state's own method and magnetic order, for a metal or an insulator. They leave out the longitudinal shift, anharmonicity and the rest of the zone, so they can't show that a crystal is stable. Against 15 or more crystals' measurements, r²SCAN's and HSE06's highest frequency was typically 2 or 3% off, more if soft. Our DFT code gives the force constants, or VASP the forces on displaced atoms, from which our own scripts take them. The scripts impose the crystal's symmetry and the acoustic sum rule, and find the modes."}, "notes": ["VASP calculated the vibrations at Γ from displacements in vdW-DF2, for the relaxed crystal."], "structure": {"cell": {"a": 5.393}, "sites": [["K", "4a", 0, 0, 0], ["F", "4b", 0.5, 0.5, 0.5]], "relaxed_in": "vdW-DF2", "starting_structure": "a measured one from the Crystallography Open Database"}, "values": {"lowest_optical_vibration_at_Γ_in_cm⁻¹": 194, "highest_vibration_at_Γ_without_the_longitudinal_shift_in_cm⁻¹": 194}, "notes_on_the_results": {"notes": ["Optical vibrations at Γ in cm⁻¹: 194 (×3). Its kinetic energy is 67% F and 33% K. In a polar crystal these are the transverse frequencies.", "Each element's frequency in cm⁻¹, if one of its atoms moved in every primitive cell, all in step, with the other atoms held, as a root mean square over sites and directions: K 111 and F 159. That leaves out the forces between an atom and its own copies, the nearest 3.8 Å away, so an atom that moved alone could be far faster. The root mean square of all the frequencies at Γ, with the three acoustic ones as zero, is 137 cm⁻¹."]}, "run_times": {"this_calculation": ["VASP, vdW-DF2 forces in one displaced cell for Γ phonons, 2 runs (2 atoms, 6×6×6 k-mesh): 15 to 16 s each on 16 vCPUs (AMD EPYC)."]}}